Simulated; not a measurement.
{"formula": "KCaPO4", "space_group": "Pnma", "property": "relaxed structure and formation energy", "method": {"name": "r²SCAN", "program": "dft", "known_error": "On oxides and halides in our tests, it missed measured formation enthalpies by 0.07 eV per atom and volumes by 1% on average. Its competing phases and elements may have used any of our builds. Put on one zero, their energies agreed within 0.13 meV per atom in nine of ten, but about one magnetic run in fifty ended in another state."}, "notes": ["A learned potential took the relaxation's first steps, and DFT finished it. No distortion of lower symmetry was looked for, except any that an order of spins or orbitals brings, so the crystal may be unstable against one.", "The hull is built from a list of measured and predicted phases of these elements, in the same method. Most of those were relaxed by a learned potential and then loosely by DFT, which in a few left the potential's cell as it was.", "A label such as O1 counts that element's sites, in the structure's order.", "The formation energy is relative to bcc K, fcc Ca, black P (measured enthalpies usually start from red P or else from white P, which lies higher) and O₂ molecules.", "Our list of phases has no other structure of this formula, so none was compared.", "The gap in r²SCAN is typically 20 to 30% too narrow, by our tests."], "values": {"formation_energy_eV_per_atom": -2.878, "energy_above_hull_meV_per_atom": 0, "cohesive_energy_eV_per_atom": 5.4, "band_gap_eV": 6.14, "gap_is_direct": true, "least_direct_gap_eV": 6.14, "density_g_per_cm3": 3.2, "volume_Å3_per_atom": 12.89, "magnetic_order": "none", "dimensions_of_bonding": 3, "is_polar": false, "nearest_neighbours_Å": {"P–O": 1.53, "Ca–O": 2.45, "K–O": 2.53}, "neighbours": {"K": "10 O at 2.53 to 2.98 Å and 1 P at 3.04 Å [1 more P at 3.15 Å]", "Ca": "9 O (7 at 2.45 to 2.52 and 2 at 3.01 Å)", "P": "4 O (1 at 1.53 and 3 at 1.55 Å) and 1 K at 3.04 Å", "O1": "1 P at 1.53 Å, 3 Ca (1 at 2.45 and 2 at 3.01 Å) and 1 K at 2.53 Å", "O2": "1 P at 1.55 Å, 2 Ca at 2.49 and 2.52 Å and 3 K (2 at 2.76 and 1 at 2.82 Å)", "O3": "1 P at 1.55 Å, 2 Ca at 2.47 and 2.52 Å and 3 K (1 at 2.78, 1 at 2.83 and 1 at 2.98 Å)"}, "shortest_distances_of_other_pairs_Å": {"Ca–P": 3.04, "K–Ca": 3.56, "Ca–Ca": 3.66, "K–K": 3.82}, "lowest_mixture_of_other_formulas": [{"formula": "KCa10(PO4)7", "space_group": "R3c", "share_of_atoms": 0.657, "formation_energy_eV_per_atom": -3.115}, {"formula": "K3PO4", "space_group": "Pnma", "share_of_atoms": 0.343, "formation_energy_eV_per_atom": -2.393, "structure_is_from": "the Materials Project"}], "energy_above_that_mixture_meV_per_atom": -11}, "structure": {"cell": {"a": 7.079, "b": 5.478, "c": 9.307}, "sites": [["K", "4c", 0.151, 0.25, 0.0848], ["Ca", "4c", 0.001, 0.25, 0.6992], ["P", "4c", 0.2218, 0.25, 0.4194], ["O", "4c", 0.0067, 0.25, 0.4356], ["O", "4c", 0.3103, 0.25, 0.572], ["O", "8d", 0.2157, 0.5184, 0.8366]], "relaxed_in": "r²SCAN", "before_relaxation": {"source": "a guess, made by putting other elements into another crystal's structure, and relaxing or resizing it with learned potentials", "space_group": "Pnma", "cell": {"a": 7.073, "b": 5.48, "c": 9.306}, "sites": [["K", "4c", 0.1512, 0.25, 0.0843], ["Ca", "4c", 0.0028, 0.25, 0.6986], ["P", "4c", 0.2215, 0.25, 0.4188], ["O", "4c", 0.0063, 0.25, 0.4357], ["O", "4c", 0.3109, 0.25, 0.5713], ["O", "8d", 0.2165, 0.5181, 0.8358]]}}, "notes_on_the_results": {"notes": ["Through its 9 O, Ca shares faces with 2 Ca, edges with 2 Ca and 3 P, and corners with 2 Ca and 3 P. Through its 4 O, P shares edges with 3 Ca, and corners with 3 Ca. That count leaves out K.", "The relaxed crystal is itself among the listed phases, one built by analogy with a form of KBaPO₄.", "No moments survive from a start with parallel spins.", "The band gap is direct, at Γ."]}, "run_times": {"relaxation_and_ground_state": ["The learned potential PET-MAD, first guess at the structure, which DFT may not use (28 atoms): 11 s on 4 vCPUs (Intel Xeon).", "r²SCAN single point (28 atoms, 36 k-points, spin-polarised): 11 s on 4 vCPUs (AMD EPYC).", "r²SCAN single point (28 atoms, 120 k-points): 11 s on 16 vCPUs (Intel Xeon).", "r²SCAN relaxation (28 atoms, 36 k-points, 4 steps): 8 s on 16 vCPUs (Intel Xeon).", "r²SCAN single point with band energies (28 atoms, 36 k-points, bands at 55 k-points): 14 s on 16 vCPUs (Intel Xeon).", "r²SCAN single point with band energies (28 atoms, 36 k-points, bands at 4 k-points): 7 s on 4 vCPUs (AMD EPYC).", "Together these used 11 vCPU-minutes."]}}